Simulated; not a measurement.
{"formula": "C9H10CeNO12", "space_group": "P-1", "property": "effective masses", "method": {"name": "r²SCAN+rVV10 without spin–orbit coupling or phonons, as the bare bands' conductivity masses, averaged over each edge's carriers at 300 K", "program": "The DFT code and BoltzTraP2 26.3.1"}, "notes": ["A carrier's mass is the harmonic mean over directions.", "The distance to the next band is the least at one k-point, among the states within 0.1 eV of the edge.", "The moments are held in their order, which a real crystal may have lost at 300 K. Another order, even of nearly the same energy, can halve or double a heavy mass.", "Values are capped at 50 mₑ. A heavier mass is only rough, and the interpolation's noise can make it far too light.", "Coordinates of k are in the reciprocal axes of the conventional cell.", "The remaining notes are on the crystal's structure and ground state.", "r²SCAN leaves the 4f electron of trivalent Ce at the Fermi level, which can make an insulator a metal. A partly filled 4f shell has several states in r²SCAN, and a calculation can end in one that is up to 0.1 eV per atom above the lowest.", "Beside the open 4f shell of trivalent Ce, Eu or Yb, the gap in r²SCAN+rVV10 usually opens at the 4f levels, and was 4 to 8 times too narrow in our tests on five oxides.", "r²SCAN+rVV10 can choose the wrong magnetic order, or give one to a crystal that really has none."], "caution": "Some of these results are doubtful; see the notes after them.", "structure": {"cell": {"a": 8.209, "b": 8.991, "c": 9.442, "alpha": 97.27, "beta": 115.79, "gamma": 93.74}, "sites": [["N", "2i", 0.2249, 0.0817, 0.4724], ["H", "2i", 0.0826, 0.7347, 0.0549], ["H", "2i", 0.0972, 0.3195, 0.9414], ["H", "2i", 0.1166, 0.509, 0.6775], ["H", "2i", 0.2298, 0.6004, 0.8518], ["H", "2i", 0.3219, 0.7618, 0.7186], ["H", "2i", 0.3192, 0.0705, 0.0754], ["H", "2i", 0.3928, 0.7161, 0.0996], ["H", "2i", 0.4026, 0.4772, 0.1499], ["H", "2i", 0.4849, 0.498, 0.3306], ["H", "2i", 0.458, 0.3425, 0.9427], ["Ce", "2i", 0.1705, 0.3043, 0.3058], ["C", "2i", 0.1723, 0.2537, 0.6598], ["C", "2i", 0.2162, 0.101, 0.6109], ["C", "2i", 0.2242, 0.9943, 0.8524], ["C", "2i", 0.2507, 0.9873, 0.7045], ["C", "2i", 0.271, 0.9535, 0.421], ["C", "2i", 0.2868, 0.9492, 0.2686], ["C", "2i", 0.2964, 0.8528, 0.6503], ["C", "2i", 0.308, 0.8342, 0.5066], ["C", "2i", 0.3519, 0.684, 0.4511], ["O", "2i", 0.0426, 0.3125, 0.0143], ["O", "2i", 0.0925, 0.9161, 0.8474], ["O", "2i", 0.1238, 0.6011, 0.7494], ["O", "2i", 0.1763, 0.2816, 0.7937], ["O", "2i", 0.1407, 0.3442, 0.5609], ["O", "2i", 0.2213, 0.5794, 0.3913], ["O", "2i", 0.2858, 0.075, 0.2198], ["O", "2i", 0.3026, 0.8262, 0.2021], ["O", "2i", 0.35, 0.0768, 0.9812], ["O", "2i", 0.4188, 0.6293, 0.0426], ["O", "2i", 0.4214, 0.4192, 0.2357], ["O", "2i", 0.4866, 0.3302, 0.5242]], "relaxed_in": "r²SCAN+rVV10", "starting_structure": "a measured one from the Crystallography Open Database"}, "values": {"electron_mass_mₑ": 6.8, "electron_masses_by_direction_mₑ": {"at 4° from a": 2.6, "at 12° from the normal to the ab plane": 18, "at 2° from the normal to the ac plane": "over 50"}, "electron_mass_within_layers_mₑ": 5.2, "electron_density_of_states_mass_mₑ": 6.9, "effective_density_of_conduction_states_at_300_K_per_cm3": 4.5e+20, "conduction_bottom_at": "zone-boundary point k = (0.5, 0, −0.5)", "distance_to_the_next_conduction_band_of_its_spin_eV": 0.16, "hole_mass_mₑ": "over 50", "hole_masses_by_direction_mₑ": {"at 6° from b": "over 50", "at 11° from the normal to the ab plane": "over 50", "at 10° from a": "over 50"}, "hole_mass_within_layers_mₑ": "over 50", "hole_density_of_states_mass_mₑ": 24, "effective_density_of_valence_states_at_300_K_per_cm3": 3e+21, "valence_top_at": "zone-boundary point k = (0.5, −0.5, 0)", "distance_to_the_next_valence_band_of_its_spin_eV": 2.9}, "ground_state": {"method": "r²SCAN+rVV10", "program": "dft", "energy_above_hull_meV_per_atom": 106, "magnetic_order": "antiferromagnetic", "kind_of_order_is_decided_in_this_method": false}, "notes_on_the_results": {"notes": ["Electrons, whose edge lies at the zone-boundary point k = (0.5, 0, −0.5): 2.63 mₑ at 4° from a, 18.3 at 12° from the normal to the ab plane and 130 at 2° from the normal to the ac plane, with a harmonic mean of 6.78. Within the layers the mass runs from 2.64 mₑ along a to 110 at 3° from b, with a harmonic mean of 5.15, or 5.01 with the heavier counted as 50. Their density-of-states mass, with all bands and valleys, is 6.85 mₑ. At the edge's own wavevector, the next band of its spin lies 0.26 eV higher. Among the states within 0.1 eV of the edge, that vertical distance falls to about 0.16 eV.", "The valence band comes within 0.02 eV of its top at the zone-boundary point k = (0.5, 0, −0.5) too.", "Holes, whose edge lies at the zone-boundary point k = (0.5, −0.5, 0): 4900 mₑ at 6° from b, 10000 at 11° from the normal to the ab plane and 19000 at 10° from a, with a harmonic mean of 8500. Within the layers the mass runs from 4900 mₑ at 2° from b to 19000 at 2° from a, with a harmonic mean of 7800. Their band comes within 0.02 eV of that edge at the zone-boundary point k = (0.5, 0, −0.5), where the gap counts as direct. Their density-of-states mass, with all bands and valleys, is 24.1 mₑ. At the edge's own wavevector, the next band of its spin lies 2.99 eV lower. Among the states within 0.1 eV of the edge, that vertical distance falls to about 2.90 eV.", "The gap of these bands, 0.49 eV, is well under HSE06's, 2.51, so their edges may be other states than the real ones, or have other shapes.", "The conduction band may be cerium's 4f, which r²SCAN misplaces.", "The remaining notes are on the crystal's structure and ground state.", "The crystal's relaxation moved far from the starting structure.", "The magnetic order is undecided, since the lowest states are too close to rank with confidence."], "on_the_method": {"known_error": "We have no test on magnets or on bands as narrow as its electrons' and holes', whose masses depend strongly on the functional, and whose real carriers often hop as small polarons."}}, "run_times": {"this_property": ["r²SCAN+rVV10 single point with band energies, 4 runs (66 atoms, 72 k-points, spin-polarised): from 3.4 min (bands at 51 k-points) to 11 min (bands at 320 k-points) on 16 vCPUs (AMD EPYC), summing to 33 min.", "BoltzTraP2, band interpolation and Boltzmann transport (66 atoms, 10 bands, 312 irreducible k-points): 4 s on 4 vCPUs (AMD EPYC).", "Together these used 8.8 vCPU-hours."]}}